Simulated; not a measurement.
{"formula": "LaY3", "space_group": "Cmcm", "property": "magnetic ground state among collinear orders", "method": {"name": "r²SCAN", "program": "dft", "known_error": "On metals with no moment on V to Ni or in an f shell in our tests, it told rightly whether a magnet has a net moment or is an antiferromagnet in 4 of 7, gave moments to 7 of 18 that have no magnetic order, and made weak magnets' moments several times too large. Its competing phases and elements may have used any of our builds. Put on one zero, their energies agreed within 0.13 meV per atom in nine of ten, but about one magnetic run in fifty ended in another state."}, "notes": ["The moments are spins alone, and a site's is that within a sphere whose radius is about 0.4 of its atom's shortest bond.", "A label such as Y1 counts that element's sites, in the structure's order.", "The polarisation is averaged over about 0.1 eV."], "caution": "Some of these results are doubtful; see the notes after them.", "structure": {"cell": {"a": 7.385, "b": 12.817, "c": 5.911}, "sites": [["La", "4c", 0, 0.0836, 0.25], ["Y", "4c", 0, 0.584, 0.25], ["Y", "8g", 0.2513, 0.8314, 0.25]], "relaxed_in": "r²SCAN", "starting_structure": "a calculated one from the Alexandria database"}, "values": {"magnetic_order": "ferromagnetic", "kind_of_order_is_decided_in_this_method": false, "net_moment_μB_per_formula_unit": 2.17, "magnetisation_T": 0.18, "site_moments_μB": {"La": 0.22, "Y1": 0.41, "Y2": 0.34}, "spin_polarisation_at_fermi_level_percent": 2, "list_of_orders": [{"order": "parallel spins", "energy_meV_per_magnetic_atom": 0}, {"order": "spins opposed in half of the Y2–Y2 pairs at 3.62 Å, half of the La–La pairs at 3.65 Å and half of the La–Y1 pairs at 5.19 Å (0.3 μB on Y)", "energy_meV_per_magnetic_atom": 4.4}, {"order": "spins opposed in half of the Y2–Y2 pairs at 3.62 Å (0.1 μB on La and 0.3 μB on Y)", "energy_meV_per_magnetic_atom": 8.6}]}, "ground_state": {"method": "r²SCAN", "program": "dft", "energy_above_hull_meV_per_atom": 26}, "notes_on_the_results": {"notes": ["By their coarse meshes of k-points, the list's energies can be several meV off.", "The magnetic order is undecided, since the lowest states are too close to rank with confidence. One of them has opposed spins and no net moment, and the values are for another. DFT often gives a metal weak moments that the real one lacks, so this one's may not be real.", "This is the lowest state found from 26 collinear starts. The list's distances and energies, per La or Y atom, are from rougher runs with fewer k-points, on the structure relaxed from parallel spins. With the two compared states relaxed and with the full k-points, the best other state lies 3.1 meV per La or Y atom higher. The list leaves out further states, from +9.4 up."]}}